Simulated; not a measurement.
{"formula": "LiTlUS3", "space_group": "Cmcm", "property": "Bader charges", "method": {"name": "r²SCAN, with Bader's analysis of the density", "program": "our DFT code", "known_error": "In our tests on over 100 crystals, our DFT code's and VASP's mean charges of an element differed by 0.01 e in the median, and by about 0.3 e at most, in perchlorates, where our DFT code's match a calculation with all the electrons."}, "notes": ["Sites are numbered by element in the order of the structure's list, and are given only where an element's atoms differ by 0.05 e or more.", "A Bader charge is not an oxidation state: in a salt it's usually smaller, and in an alloy it also counts how the atoms share the space.", "Our own script averages the atoms' charges, and gives any maximum of the density on a bond between two like atoms of a non-metal or metalloid to those atoms.", "The values leave out spin–orbit coupling.", "The remaining notes are on the crystal's structure and ground state.", "A partly filled 5f shell has several states in r²SCAN, and a calculation can end in one that is up to 0.1 eV per atom above the lowest, with another gap and another ranking of the magnetic orders.", "The ground state's moments on uranium are the spins alone, without the orbital moments that spin–orbit coupling brings. The real moments on uranium, and their order, may be quite different, or they may vanish.", "r²SCAN puts the filled 5f levels of uranium too high and the empty ones too low, so the real gap may be much wider than r²SCAN's.", "With spin–orbit coupling a gap in r²SCAN is usually too narrow, so it needn't be nearer the real one than the gap without.", "r²SCAN can choose the wrong magnetic order, or give one to a crystal that really has none."], "caution": "The crystal's structure or ground state is in some doubt; see the notes after the results.", "structure": {"cell": {"a": 4.107, "b": 13.621, "c": 10.648}, "sites": [["Li", "4c", 0, 0.4531, 0.25], ["Tl", "4c", 0, 0.7295, 0.25], ["U", "4a", 0, 0, 0], ["S", "4c", 0, 0.051, 0.25], ["S", "8f", 0, 0.3756, 0.0484]], "relaxed_in": "r²SCAN", "starting_structure": "a calculated one from the Open Quantum Materials Database"}, "values": {"mean_charges_e": {"Li": 0.87, "Tl": 0.66, "U": 2.11, "S": -1.22}, "charges_of_unlike_sites_e": {"S1": -1.28, "S2": -1.18}, "mean_basin_volumes_Å3": {"Li": 3.4, "Tl": 31.5, "U": 19.9, "S": 31.4}}, "ground_state": {"method": "r²SCAN", "program": "our DFT code", "energy_above_hull_meV_per_atom": 10, "magnetic_order": "ferromagnetic", "kind_of_order_is_decided_in_this_method": false}, "notes_on_the_results": {"notes": ["The remaining notes are on the crystal's structure and ground state.", "The magnetic order is undecided, since an order that lay near or below parallel spins in rougher runs has no final run on this structure.", "A distortion to a lower symmetry shifts atoms by up to 0.02 Å, which is averaged out in the structure that is given."]}, "run_times": {"this_property": ["Our DFT code, r²SCAN single point with Bader charges (24 atoms, 144 k-points, spin-polarised): 11 min on 32 vCPUs (Intel Xeon)."]}}